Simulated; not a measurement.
{"subject": "A step of wet etching: the Ge–Si bond of Ge(OSiH₃)₃–SiH₃, attacked in water by F⁻, with 3 further water molecules", "context": "The cluster is a free molecule that stands for one site of SiGe under its native oxide, with no lattice to hold it. The etchant is met in ammonium fluoride and buffered HF. Clusters and etchants are crossed systematically, so this needn't be a workable etch, and one step's rate isn't a film's etch rate.", "cluster_smiles": "[SiH3][O][Ge:1]([O][SiH3])([O][SiH3])[SiH3:2]", "etchant_smiles": "[F-:3]", "numbered_atoms": "1 is the centre, 2 leaves it, and 3 or an atom like it attacks. Protons on N, O, S and halogens are free to move, so the names are of the starting forms.", "total_charge": -1, "method": {"search": "A learned potential (OrbMol-v2), with a correction for the solvent that we fitted to DFT, searched at random for the complexes, intermediates and saddles, with protons passing directly or by way of the other molecules. It kept only paths on which the named etchant breaks the named bond, though a water may bind the centre too, and which leave the cluster's other bonds whole. So an attack by another of the molecules, on another bond or on a capping group may be faster. Most of that search ran on a quicker network that we taught to copy the potential, which then refined the lowest. All structures are closed shells, so no path by way of radicals, or of the solid's own electrons and holes, was searched.", "structures_and_vibrations": "B3LYP-D4 in PySCF, in a C-PCM continuum of water with SMD's radii (but at least 2 Å for metals), then converged the lowest candidates, followed each saddle downhill to both its ends by relaxations in short steps, and gave the vibrations, by differences of its forces. Its basis is def2-SVP on H to F, and def2-TZVP on heavier atoms without the main groups' f functions, with diffuse functions on N, chalcogens and halogens. Every structure, vibration and energy here is from DFT or beyond. ", "energies": "Final energies are single points by PySCF, in the def2-TZVPD basis with density fitting, in SMD's continuum of water at 25 °C, with SMD18's radii for Br and I and at least 2 Å for each metal. Elements past Kr have def2's scalar-relativistic core potentials, and there is no other relativity, no spin–orbit coupling and no counterpoise correction. The second continuum is C-PCM, with 1.2 times the van der Waals radii (1.32 Å for H, and at least 2.4 Å for metals) and no surface tensions. The values in a vacuum are on the same structures. There most ions with two or more negative charges don't bind their last electrons, which only the basis holds in. CCSD(T) is a composite estimate of its basis limit in a vacuum, with ωB97M-V's solvation energy added: Hartree–Fock in quadruple zeta, MP2's correlation extrapolated from triple and quadruple zeta (both by PySCF), and Psi4's DLPNO-CCSD(T) less its local MP2 in triple zeta, with its normal cut-offs, but for a tight one on pairs and looser ones on triples. The bases are jun-cc-pV(n+d)Z for H, B to F and Al to Cl, cc-pwCVnZ for the d block, and aug-cc-pwCVnZ less its highest diffuse shell for the heavier p block, with core potentials from Cu on. The d block's outer cores and the heavier p block's d shells are correlated, and other cores are frozen. On 14 small reactions of ours, the local approximation was 0.014 eV (0.6% of their mean size) from canonical CCSD(T) on average, and at most 0.04 eV (3%), and bound every complex a little too weakly.", "charges_and_bond_orders": "Charges, Wiberg's bond orders (both in intrinsic atomic orbitals) and frontier levels are ωB97M-V's in SMD. Atoms are numbered by their lines in that point's own structure, and angles are in degrees.", "free_energies": "A free energy adds to each method's energy the zero-point and thermal terms of a rigid rotor and harmonic oscillator, with Grimme's free-rotor entropy for soft modes, at 1 mol/L. Each state is the lowest arrangement that was found for it, with no symmetry number or entropy of conformers, so values are for one bond. Changes of conformer and of hydrogen bonds, the moves of protons away from an intermediate's centre or within the reactants' and products' complexes, and a metal's uptake of water are all taken to be fast.", "barriers_and_rates": "The barrier is the largest rise in free energy along the path, from the separate reactants, their complex, or any intermediate that is reached before that rise's top. B3LYP-D4, with estimated thermal terms, judges which minima off the path are so reached. But where such a minimum seemed deep enough to raise the barrier, and its way in lay within about 30 kJ/mol of that top, ωB97M-V at 25 °C settles it for all methods. Every method's barrier is along the path that is lowest by ωB97M-V, which needn't be its own lowest. Rates are Eyring's, with no tunnelling or recrossing. The continuum is that of pure water at 25 °C at every temperature, which is a rough stand-in for a hot or concentrated bath, and its own entropy is counted in the energy. Bringing molecules together costs a gas's entropy here, so a barrier from the separate reactants probably grows too fast with temperature, by roughly 15 kJ/mol in 100 K, and these rates give no reliable activation energy."}, "known_errors": "These calculations missed their check against measurements, in every method. On 31 measured rates of molecules in water, ωB97M-V's barriers are 13 kJ/mol (17%) off on average, which is over a hundredfold in rate. It orders 49 of 53 clearly different pairs of molecules' rates rightly, but its differences are about as far off as the measured ones are large. Against 19 etch rates of Si, Ge and their compounds, each taken as one site's barrier, it's 27 kJ/mol (30%) off, and orders only 16 of 21 clear pairs rightly, so it doesn't predict selectivities. Its 22 activation energies are 30 kJ/mol (51%) too low on average. No molecule tested an oxidation, fluoride's attack on Si, or any bond of Si or Ge but Si–O, and nothing tested HfO₂, ZrO₂, a low-k film or any III–V compound but AlN. For bonds of Ge, ωB97M-V rightly makes SiGe slower than Si in TMAH, but with a barrier 40 kJ/mol (46%) too high. That of Ge in H₂O₂ is 57 (83%) too high, which wrongly makes it slower than Si there, though it really etches far faster. In our own tests, three new searches in place of the one, with an earlier and less thorough way of following them up, moved 102 barriers by 4 kJ/mol (6%) on average, 13 of them by over 10, and by at most 26. Converging and vibrating the structures again in a triple-zeta basis on every atom moved 21 smaller cases' barriers by 1.2 kJ/mol (1.4%) on average, and by at most 4. The forces leave out the grid's response. Adding it, on a finer grid, moved 34 structures' free energies by 0.3 kJ/mol on average (0.4% of a typical barrier), and by at most 3.", "separate_reactants": {"about": "The zero of every level is the cluster alone at 1 mol/L, and the etchant together with its waters at 1 mol/L, each in the continuum.", "cluster": {"centre": "Ge3", "centre's_charge": 1.32, "centre's_neighbours": [{"atoms": "Ge3–Si4", "group": "SiH₃, which leaves", "length_ang": 2.385, "bond_order": 0.91, "charge": 0.48}, {"atoms": "Ge3–O2", "group": "O(Si)", "length_ang": 1.792, "bond_order": 0.72, "charge": -0.98, "hydrogen_bonds_accepted": 0, "angle_from_the_leaving_atom": 114}, {"atoms": "Ge3–O5", "group": "O(Si)", "length_ang": 1.792, "bond_order": 0.73, "charge": -0.98, "hydrogen_bonds_accepted": 0, "angle_from_the_leaving_atom": 114}, {"atoms": "Ge3–O7", "group": "O(Si)", "length_ang": 1.791, "bond_order": 0.72, "charge": -0.98, "hydrogen_bonds_accepted": 0, "angle_from_the_leaving_atom": 114}], "highest_filled_eV": -10.519, "lowest_empty_eV": 0.756}, "etchant_with_its_waters": {"molecules": "F⁻ + 3 H₂O", "highest_filled_eV": -11.043, "imaginary_modes_counted_as_real_per_cm": ["44i"]}}, "mechanism": "associative: the centre takes a new group, and the bond breaks afterwards", "lowest_path_found": [{"point": "the reactants' complex", "molecules": "GeSi₄H₁₂O₃ + F⁻ + 3 H₂O", "free_energy_at_25_C_kJ_per_mol": {"ωB97M-V": 30.1, "PBE0-D3(BJ)": 35.3, "r²SCAN-D4": 29.0, "LC-ωPBE-D3(BJ)": 35.9, "ωB97M-V in C-PCM": 33.4}, "energy_without_thermal_terms_by_ωB97M-V_kJ_per_mol": -39.1, "centre": "Ge3", "centre's_charge": 1.3, "centre's_neighbours": [{"atoms": "Ge3–Si8", "group": "SiH₃, which leaves", "length_ang": 2.386, "bond_order": 0.9, "charge": 0.5}, {"atoms": "Ge3–O2", "group": "O(Si)", "length_ang": 1.795, "bond_order": 0.72, "charge": -0.96, "hydrogen_bonds_accepted": 1, "angle_from_the_leaving_atom": 121}, {"atoms": "Ge3–O4", "group": "O(Si)", "length_ang": 1.806, "bond_order": 0.7, "charge": -0.96, "hydrogen_bonds_accepted": 1, "angle_from_the_leaving_atom": 115}, {"atoms": "Ge3–O6", "group": "O(Si)", "length_ang": 1.801, "bond_order": 0.71, "charge": -0.98, "hydrogen_bonds_accepted": 0, "angle_from_the_leaving_atom": 112}]}, {"point": "held point 1", "what": "No lower saddle was found for this part, in which Ge3–F9 forms. In its place this is the structure relaxed with Ge3–F9 held apart, from which DFT falls to the bonded side when it's let go.", "force_left_on_that_bond_eV_per_ang": 0.07, "free_energy_at_25_C_kJ_per_mol": {"ωB97M-V": 27.9, "PBE0-D3(BJ)": 31.8, "r²SCAN-D4": 26.6, "LC-ωPBE-D3(BJ)": 32.0, "ωB97M-V in C-PCM": 33.3}, "energy_without_thermal_terms_by_ωB97M-V_kJ_per_mol": -35.6, "note": "By ωB97M-V, with the thermal terms, it lies under a neighbouring minimum, and so is no barrier from that side.", "centre": "Ge3", "centre's_charge": 1.3, "centre's_neighbours": [{"atoms": "Ge3–Si8", "group": "SiH₃, which leaves", "length_ang": 2.387, "bond_order": 0.91, "charge": 0.49}, {"atoms": "Ge3–O2", "group": "O(Si)", "length_ang": 1.803, "bond_order": 0.7, "charge": -0.96, "hydrogen_bonds_accepted": 1, "angle_from_the_leaving_atom": 115}, {"atoms": "Ge3–O4", "group": "O(Si)", "length_ang": 1.786, "bond_order": 0.73, "charge": -0.97, "hydrogen_bonds_accepted": 0, "angle_from_the_leaving_atom": 117}, {"atoms": "Ge3–O6", "group": "O(Si)", "length_ang": 1.798, "bond_order": 0.72, "charge": -0.98, "hydrogen_bonds_accepted": 0, "angle_from_the_leaving_atom": 113}, {"atoms": "Ge3–F9", "group": "F", "length_ang": 3.368, "bond_order": 0, "charge": -0.68, "hydrogen_bonds_accepted": 3, "angle_from_the_leaving_atom": 58}]}, {"point": "intermediate 1", "what": "an adduct", "molecules": "GeSi₄H₁₂O₃F⁻ + 3 H₂O", "free_energy_at_25_C_kJ_per_mol": {"ωB97M-V": 10.3, "PBE0-D3(BJ)": 19.8, "r²SCAN-D4": 7.0, "LC-ωPBE-D3(BJ)": 21.6, "ωB97M-V in C-PCM": 9.6}, "energy_without_thermal_terms_by_ωB97M-V_kJ_per_mol": -64.5, "centre": "Ge3", "centre's_charge": 1.32, "centre's_neighbours": [{"atoms": "Ge3–Si8", "group": "SiH₃, which leaves", "length_ang": 2.381, "bond_order": 0.91, "charge": 0.43}, {"atoms": "Ge3–O2", "group": "O(Si)", "length_ang": 1.809, "bond_order": 0.7, "charge": -0.96, "hydrogen_bonds_accepted": 0, "angle_from_the_leaving_atom": 125}, {"atoms": "Ge3–O4", "group": "O(Si)", "length_ang": 1.819, "bond_order": 0.67, "charge": -0.96, "hydrogen_bonds_accepted": 1, "angle_from_the_leaving_atom": 123}, {"atoms": "Ge3–O6", "group": "O(Si)", "length_ang": 1.891, "bond_order": 0.56, "charge": -0.99, "hydrogen_bonds_accepted": 1, "angle_from_the_leaving_atom": 100}, {"atoms": "Ge3–F9", "group": "F", "length_ang": 2.038, "bond_order": 0.32, "charge": -0.63, "hydrogen_bonds_accepted": 1, "angle_from_the_leaving_atom": 84}]}, {"point": "saddle 1", "what": "Between the two ends of its descents, Ge3–O12 forms, Ge3–Si8 breaks and H30 moves from O12 to Si8.", "unstable_mode_per_cm": "130i", "that_mode_mostly_changes": ["Ge3–Si8", "Si8–H30"], "free_energy_at_25_C_kJ_per_mol": {"ωB97M-V": 159.9, "PBE0-D3(BJ)": 165.4, "r²SCAN-D4": 146.3, "LC-ωPBE-D3(BJ)": 181.5, "ωB97M-V in C-PCM": 150.0}, "energy_without_thermal_terms_by_ωB97M-V_kJ_per_mol": 85.0, "centre": "Ge3", "centre's_charge": 1.72, "centre's_neighbours": [{"atoms": "Ge3–Si8", "group": "SiH₃, which leaves", "length_ang": 3.393, "bond_order": 0.12, "charge": -0.23}, {"atoms": "Ge3–O2", "group": "O(Si)", "length_ang": 1.802, "bond_order": 0.69, "charge": -0.97, "hydrogen_bonds_accepted": 0, "angle_from_the_leaving_atom": 77}, {"atoms": "Ge3–O4", "group": "O(Si)", "length_ang": 1.802, "bond_order": 0.66, "charge": -0.96, "hydrogen_bonds_accepted": 1, "angle_from_the_leaving_atom": 164}, {"atoms": "Ge3–O6", "group": "O(Si)", "length_ang": 1.807, "bond_order": 0.68, "charge": -0.97, "hydrogen_bonds_accepted": 0, "angle_from_the_leaving_atom": 78}, {"atoms": "Ge3–F9", "group": "F", "length_ang": 1.844, "bond_order": 0.5, "charge": -0.6, "hydrogen_bonds_accepted": 0, "angle_from_the_leaving_atom": 97}, {"atoms": "Ge3–O12", "group": "OH₂", "length_ang": 1.977, "bond_order": 0.44, "charge": -0.7, "hydrogen_bonds_accepted": 0, "angle_from_the_leaving_atom": 68}], "other_changing_bonds": [{"atoms": "Si8–H30", "length_ang": 2.271, "bond_order": 0.19}, {"atoms": "O12–H30", "length_ang": 1.027, "bond_order": 0.66}]}, {"point": "the products' complex", "molecules": "GeSi₃H₁₀O₄F⁻ + SiH₄ + 2 H₂O", "free_energy_at_25_C_kJ_per_mol": {"ωB97M-V": -15.7, "PBE0-D3(BJ)": 8.5, "r²SCAN-D4": -16.8, "LC-ωPBE-D3(BJ)": -1.0, "ωB97M-V in C-PCM": -19.8}, "energy_without_thermal_terms_by_ωB97M-V_kJ_per_mol": -85.4, "centre": "Ge3", "centre's_charge": 1.75, "centre's_neighbours": [{"atoms": "Ge3–Si8", "group": "SiH₄, which leaves", "length_ang": 4.147, "bond_order": 0, "charge": 0.56}, {"atoms": "Ge3–O2", "group": "O(Si)", "length_ang": 1.81, "bond_order": 0.66, "charge": -0.96, "hydrogen_bonds_accepted": 1}, {"atoms": "Ge3–O4", "group": "O(Si)", "length_ang": 1.869, "bond_order": 0.56, "charge": -0.98, "hydrogen_bonds_accepted": 1}, {"atoms": "Ge3–O6", "group": "O(Si)", "length_ang": 1.799, "bond_order": 0.67, "charge": -0.97, "hydrogen_bonds_accepted": 0}, {"atoms": "Ge3–F9", "group": "F", "length_ang": 1.878, "bond_order": 0.46, "charge": -0.63, "hydrogen_bonds_accepted": 0}, {"atoms": "Ge3–O12", "group": "OH", "length_ang": 1.797, "bond_order": 0.74, "charge": -0.87, "hydrogen_bonds_accepted": 0}], "imaginary_modes_counted_as_real_per_cm": ["0i"]}], "barrier": {"at_25_C_kJ_per_mol": {"ωB97M-V": 159.9, "PBE0-D3(BJ)": 165.4, "r²SCAN-D4": 146.3, "LC-ωPBE-D3(BJ)": 181.5, "ωB97M-V in C-PCM": 150.0}, "range_over_the_methods_kJ_per_mol": 35.2, "that_range_as_percent_of_ωB97M-V's_barrier": 22, "by_ωB97M-V_it_runs": "from the separate reactants to saddle 1", "its_parts_by_ωB97M-V_kJ_per_mol": {"energy_in_a_vacuum": 10.9, "the_continuum": 74.2, "zero_point_energy": 8.3, "thermal_enthalpy": -6.3, "minus_T_times_entropy": 72.8}, "the_same_rise_by_the_structures'_B3LYP-D4_kJ_per_mol": 192.6}, "rates": [{"celsius": 25, "barrier_by_ωB97M-V_kJ_per_mol": 159.9, "log10_of_the_rate_per_second_with_1_mol_per_L_of_etchant": {"ωB97M-V": -15.2, "PBE0-D3(BJ)": -16.2, "r²SCAN-D4": -12.8, "LC-ωPBE-D3(BJ)": -19.0, "ωB97M-V in C-PCM": -13.5}, "log10_of_the_dilute_rate_constant_from_the_separate_reactants_by_ωB97M-V_L_per_mol_s": -15.2}, {"celsius": 80, "barrier_by_ωB97M-V_kJ_per_mol": 172.1, "log10_of_the_rate_per_second_with_1_mol_per_L_of_etchant": {"ωB97M-V": -12.6, "PBE0-D3(BJ)": -13.4, "r²SCAN-D4": -10.6, "LC-ωPBE-D3(BJ)": -15.8, "ωB97M-V in C-PCM": -11.1}}], "another_path": {"mechanism": "associative: the centre takes a new group, and the bond breaks afterwards", "points": ["the reactants' complex", "held point 1", "intermediate 1", {"point": "saddle 2", "what": "Between the two ends of its descents, Ge3–O12 forms and Ge3–Si8 breaks.", "unstable_mode_per_cm": "109i", "that_mode_mostly_changes": ["Ge3–Si8"], "free_energy_at_25_C_kJ_per_mol": {"ωB97M-V": 163.1, "PBE0-D3(BJ)": 169.5, "r²SCAN-D4": 150.1, "LC-ωPBE-D3(BJ)": 185.6, "ωB97M-V in C-PCM": 155.3}, "energy_without_thermal_terms_by_ωB97M-V_kJ_per_mol": 86.5, "centre": "Ge3", "centre's_charge": 1.73, "centre's_neighbours": [{"atoms": "Ge3–Si8", "group": "SiH₃, which leaves", "length_ang": 3.537, "bond_order": 0.11, "charge": -0.26}, {"atoms": "Ge3–O2", "group": "O(Si)", "length_ang": 1.8, "bond_order": 0.69, "charge": -0.97, "hydrogen_bonds_accepted": 0, "angle_from_the_leaving_atom": 81}, {"atoms": "Ge3–O4", "group": "O(Si)", "length_ang": 1.793, "bond_order": 0.68, "charge": -0.99, "hydrogen_bonds_accepted": 0, "angle_from_the_leaving_atom": 174}, {"atoms": "Ge3–O6", "group": "O(Si)", "length_ang": 1.814, "bond_order": 0.67, "charge": -0.95, "hydrogen_bonds_accepted": 1, "angle_from_the_leaving_atom": 72}, {"atoms": "Ge3–F9", "group": "F", "length_ang": 1.84, "bond_order": 0.5, "charge": -0.6, "hydrogen_bonds_accepted": 0, "angle_from_the_leaving_atom": 80}, {"atoms": "Ge3–O12", "group": "OH₂", "length_ang": 1.98, "bond_order": 0.44, "charge": -0.69, "hydrogen_bonds_accepted": 0, "angle_from_the_leaving_atom": 90}]}, {"point": "intermediate 2", "what": "an intermediate with the bond broken and a new group on the centre", "molecules": "GeSi₃H₁₁O₄F + SiH₃⁻ + 2 H₂O", "free_energy_at_25_C_kJ_per_mol": {"ωB97M-V": 130.7, "PBE0-D3(BJ)": 138.5, "r²SCAN-D4": 122.3, "LC-ωPBE-D3(BJ)": 151.3, "ωB97M-V in C-PCM": 124.0}, "energy_without_thermal_terms_by_ωB97M-V_kJ_per_mol": 65.3, "centre": "Ge3", "centre's_charge": 1.77, "centre's_neighbours": [{"atoms": "Ge3–Si8", "group": "SiH₃, which leaves", "length_ang": 4.602, "bond_order": 0, "charge": -0.29}, {"atoms": "Ge3–O2", "group": "O(Si)", "length_ang": 1.782, "bond_order": 0.72, "charge": -0.98, "hydrogen_bonds_accepted": 0, "angle_from_the_leaving_atom": 167}, {"atoms": "Ge3–O4", "group": "O(Si)", "length_ang": 1.781, "bond_order": 0.71, "charge": -0.98, "hydrogen_bonds_accepted": 0, "angle_from_the_leaving_atom": 57}, {"atoms": "Ge3–O6", "group": "O(Si)", "length_ang": 1.778, "bond_order": 0.72, "charge": -0.97, "hydrogen_bonds_accepted": 0, "angle_from_the_leaving_atom": 63}, {"atoms": "Ge3–F9", "group": "F", "length_ang": 1.863, "bond_order": 0.47, "charge": -0.61, "hydrogen_bonds_accepted": 0, "angle_from_the_leaving_atom": 101}, {"atoms": "Ge3–O12", "group": "OH₂", "length_ang": 1.954, "bond_order": 0.45, "charge": -0.7, "hydrogen_bonds_accepted": 0, "angle_from_the_leaving_atom": 81}], "imaginary_modes_counted_as_real_per_cm": ["47i"]}, {"point": "saddle 3", "what": "Between the two ends of its descents, H29 moves from O11 to Si8 and H30 moves from O12 to O11.", "unstable_mode_per_cm": "967i", "that_mode_mostly_changes": ["O12–H30", "O11–H30", "Si8–H29", "O11–H29"], "free_energy_at_25_C_kJ_per_mol": {"ωB97M-V": 140.1, "PBE0-D3(BJ)": 142.3, "r²SCAN-D4": 120.1, "LC-ωPBE-D3(BJ)": 156.2, "ωB97M-V in C-PCM": 132.4}, "energy_without_thermal_terms_by_ωB97M-V_kJ_per_mol": 80.7, "centre": "Ge3", "centre's_charge": 1.76, "centre's_neighbours": [{"atoms": "Ge3–Si8", "group": "SiH₃, which leaves", "length_ang": 4.469, "bond_order": 0, "charge": -0.14}, {"atoms": "Ge3–O2", "group": "O(Si)", "length_ang": 1.803, "bond_order": 0.69, "charge": -0.96, "hydrogen_bonds_accepted": 1, "angle_from_the_leaving_atom": 168}, {"atoms": "Ge3–O4", "group": "O(Si)", "length_ang": 1.785, "bond_order": 0.71, "charge": -0.97, "hydrogen_bonds_accepted": 0, "angle_from_the_leaving_atom": 60}, {"atoms": "Ge3–O6", "group": "O(Si)", "length_ang": 1.786, "bond_order": 0.7, "charge": -0.98, "hydrogen_bonds_accepted": 0, "angle_from_the_leaving_atom": 61}, {"atoms": "Ge3–F9", "group": "F", "length_ang": 1.881, "bond_order": 0.45, "charge": -0.61, "hydrogen_bonds_accepted": 0, "angle_from_the_leaving_atom": 103}, {"atoms": "Ge3–O12", "group": "OH₂", "length_ang": 1.9, "bond_order": 0.53, "charge": -0.76, "hydrogen_bonds_accepted": 0, "angle_from_the_leaving_atom": 78}], "other_changing_bonds": [{"atoms": "Si8–H29", "length_ang": 1.996, "bond_order": 0.4}, {"atoms": "O11–H29", "length_ang": 1.122, "bond_order": 0.52}, {"atoms": "O11–H30", "length_ang": 1.213, "bond_order": 0.42}, {"atoms": "O12–H30", "length_ang": 1.202, "bond_order": 0.42}], "other_imaginary_modes_counted_as_real_per_cm": ["24i"]}, "the products' complex"], "barrier_at_25_C_kJ_per_mol": {"ωB97M-V": 163.1, "PBE0-D3(BJ)": 169.5, "r²SCAN-D4": 150.1, "LC-ωPBE-D3(BJ)": 185.6, "ωB97M-V in C-PCM": 155.3}}, "net_reaction": {"about": "That bond's reaction with the neutral reagent, between separate molecules in the continuum with no explicit water, each at 1 mol/L but for water, which is pure. Against eight measured equilibria, ωB97M-V's net reactions are 28 kJ/mol (109%) too favourable for the four in which HF replaces a borate's OH, and 6 (47%) off on average for the rest. Against the NBS tables (Wagman et al., J. Phys. Chem. Ref. Data 11, Suppl. 2, 1982), ωB97M-V in SMD hydrates a lone HF 14 kJ/mol (43%) too weakly, and a water 4 kJ/mol (16%) too strongly, which by itself makes the side with HF too high.", "smiles": "F + [SiH3][O][Ge]([SiH3])([O][SiH3])[O][SiH3] >> [F][Ge]([O][SiH3])([O][SiH3])[O][SiH3] + [SiH4]", "free_energy_at_25_C_kJ_per_mol": {"ωB97M-V": -37.3, "PBE0-D3(BJ)": -23.5, "r²SCAN-D4": -38.6, "LC-ωPBE-D3(BJ)": -30.9, "CCSD(T)": -31.2, "ωB97M-V in C-PCM": -39.3}, "energy_without_thermal_terms_by_ωB97M-V_kJ_per_mol": -23.6}, "other_saddles_or_held_points": {"about": "These are the structures' own B3LYP-D4 energies, with no thermal terms, above the reactants' complex. None is on the paths above.", "list": [{"between": ["the reactants' complex", "a side reaction's product"], "is_a_saddle": false, "energy_kJ_per_mol": 3.7, "changing_bonds_ang": ["Ge–F 3.37"]}, {"between": ["intermediate 1", "an adduct"], "is_a_saddle": true, "energy_kJ_per_mol": 29.4, "changing_bonds_ang": ["Ge–O 2.81"]}, {"between": ["intermediate 2", "an adduct"], "is_a_saddle": true, "energy_kJ_per_mol": 158.7, "changing_bonds_ang": ["Ge–Si 3.50"]}]}, "starts_in_the_search": 6613, "doubts": ["Some of these results are doubtful; see the notes after them."], "series": ["Ge–SiH₃, with SiH₃ or OSiH₃ on the centre, in which what changes is the number of OSiH₃ groups on the centre", "Ge(OSiH₃)₃–SiH₃ with each etchant"], "structures_ang": {"the separate cluster": ["Si 1.495 2.131 0.821", "O 0.107 1.629 0.078", "Ge -0.365 0.129 -0.781", "Si -1.380 0.503 -2.906", "O 1.141 -0.840 -0.841", "Si 1.688 -2.149 0.005", "O -1.405 -0.743 0.388", "Si -1.867 -0.461 1.949", "H 1.177 3.388 1.539", "H 1.975 1.112 1.787", "H 2.562 2.386 -0.178", "H -0.365 1.160 -3.760", "H -1.772 -0.821 -3.437", "H -2.553 1.374 -2.676", "H 0.929 -3.369 -0.365", "H 3.117 -2.330 -0.344", "H 1.557 -1.927 1.466", "H -2.783 0.704 2.022", "H -0.687 -0.199 2.810", "H -2.570 -1.675 2.423"], "the reactants' complex": ["Si 2.357 -0.177 -1.322", "O 0.712 -0.337 -1.299", "Ge -0.452 -0.673 0.026", "O 0.601 -0.720 1.493", "Si 1.153 -1.981 2.410", "O -0.826 -2.416 -0.229", "Si -0.312 -3.540 -1.321", "Si -2.439 0.624 0.269", "F -0.466 2.464 -0.079", "O -1.981 4.522 0.410", "O -0.208 2.117 -2.652", "O 1.106 2.059 1.973", "H 2.769 -0.187 -2.745", "H 2.775 1.099 -0.693", "H 3.008 -1.303 -0.608", "H 1.863 -2.978 1.573", "H 0.031 -2.651 3.112", "H 2.090 -1.408 3.405", "H -0.801 -3.215 -2.684", "H 1.170 -3.617 -1.353", "H -0.863 -4.849 -0.899", "H -2.757 1.351 -0.972", "H -2.365 1.438 1.496", "H -3.466 -0.435 0.471", "H -1.409 3.725 0.236", "H -2.578 4.245 1.120", "H -0.304 2.314 -1.682", "H -0.007 1.167 -2.643", "H 0.529 2.277 1.195", "H 1.068 1.084 1.991"], "held point 1": ["Si 0.992 0.773 3.129", "O 0.540 0.028 1.722", "Ge 0.868 0.423 -0.007", "O -0.646 1.153 -0.609", "Si -2.092 1.664 -0.007", "O 1.975 1.834 0.127", "Si 1.764 3.455 -0.097", "Si 1.788 -1.370 -1.286", "F -1.001 -2.193 -1.008", "O -0.391 -4.661 -1.503", "O -1.650 -1.817 1.488", "O -2.083 -0.968 -3.014", "H 2.452 0.633 3.350", "H 0.254 0.103 4.224", "H 0.644 2.215 3.102", "H -2.046 1.780 1.471", "H -3.164 0.714 -0.392", "H -2.391 2.994 -0.593", "H 1.634 3.776 -1.541", "H 2.959 4.137 0.454", "H 0.549 3.936 0.609", "H 1.700 -2.618 -0.507", "H 3.214 -0.983 -1.438", "H 1.145 -1.415 -2.612", "H 0.510 -4.779 -1.168", "H -0.610 -3.707 -1.305", "H -0.948 -1.198 1.763", "H -1.437 -1.980 0.530", "H -2.855 -0.504 -2.659", "H -1.677 -1.425 -2.225"], "intermediate 1": ["Si -0.815 -0.696 -3.053", "O -0.991 -0.806 -1.420", "Ge 0.054 -0.224 -0.064", "O -0.390 1.478 0.400", "Si -0.066 2.892 -0.392", "O -1.120 -0.972 1.217", "Si -2.727 -1.267 1.058", "Si 2.100 -1.245 0.599", "F 1.190 0.647 -1.514", "O -0.266 -0.933 3.797", "O -0.433 1.831 3.209", "O 3.263 -0.007 -3.043", "H -1.952 -1.458 -3.634", "H 0.445 -1.318 -3.532", "H -0.896 0.698 -3.552", "H -0.790 3.940 0.375", "H 1.375 3.241 -0.388", "H -0.583 2.897 -1.780", "H -3.000 -2.496 0.268", "H -3.283 -1.469 2.422", "H -3.447 -0.132 0.425", "H 3.096 -0.175 0.844", "H 1.921 -2.060 1.825", "H 2.548 -2.110 -0.518", "H -0.537 -1.032 2.849", "H 0.632 -1.293 3.839", "H -0.329 0.916 3.545", "H -0.456 1.711 2.236", "H 2.488 0.224 -2.477", "H 2.970 -0.783 -3.542"], "saddle 1": ["Si -2.341 -1.116 -1.498", "O -1.166 -0.075 -1.001", "Ge 0.154 -0.291 0.207", "O -0.575 0.409 1.698", "Si 0.056 0.498 3.225", "O 1.828 -0.714 0.740", "Si 2.555 -2.171 0.995", "Si 1.750 -0.677 -2.762", "F -0.348 -2.052 0.428", "O -0.944 3.145 -0.961", "O -2.566 2.219 1.025", "O 0.936 1.404 -0.443", "H -1.784 -2.303 -2.191", "H -3.200 -1.568 -0.374", "H -3.182 -0.358 -2.458", "H 1.253 1.374 3.259", "H -1.002 1.077 4.085", "H 0.426 -0.847 3.727", "H 3.981 -1.880 1.285", "H 2.479 -3.047 -0.199", "H 1.975 -2.887 2.158", "H 1.296 -0.350 -4.177", "H 1.213 -2.097 -2.692", "H 3.206 -1.011 -3.049", "H -0.679 4.053 -0.749", "H -1.606 2.893 -0.266", "H -1.935 1.514 1.298", "H -3.341 1.746 0.687", "H 0.231 2.095 -0.691", "H 1.327 1.016 -1.309"], "the products' complex": ["Si -2.743 -1.013 -2.025", "O -1.784 -0.042 -1.088", "Ge -0.487 -0.523 0.078", "O 0.051 1.250 0.325", "Si 1.163 2.093 -0.539", "O 1.112 -0.934 -0.638", "Si 1.668 -2.312 -1.348", "Si 3.036 -0.977 2.218", "F -1.014 -2.312 -0.150", "O -1.617 2.794 1.826", "O -2.907 2.521 -0.703", "O -0.878 -0.727 1.820", "H -3.534 -0.087 -2.874", "H -1.945 -1.899 -2.905", "H -3.684 -1.826 -1.217", "H 0.947 3.533 -0.243", "H 2.558 1.752 -0.164", "H 1.004 1.886 -2.002", "H 3.035 -2.004 -1.838", "H 0.832 -2.715 -2.506", "H 1.756 -3.443 -0.394", "H 3.856 -0.982 0.984", "H 3.936 -1.088 3.395", "H 2.110 -2.133 2.209", "H -0.974 2.203 1.361", "H -2.046 2.225 2.483", "H -2.588 2.742 0.196", "H -2.488 1.651 -0.875", "H -0.645 0.083 2.300", "H 2.269 0.285 2.313"], "saddle 2": ["Si -0.469 1.273 2.820", "O -0.722 0.170 1.623", "Ge 0.341 -0.427 0.298", "O 0.861 -2.059 0.829", "Si 0.412 -2.967 2.123", "O 1.049 -0.315 -1.368", "Si 2.587 0.130 -1.798", "Si -0.350 2.807 -0.956", "F 1.781 0.494 0.978", "O -0.689 -1.711 -3.007", "O -3.004 0.863 -0.584", "O -1.335 -1.106 -0.509", "H -0.104 2.610 2.295", "H -1.753 1.383 3.557", "H 0.582 0.819 3.764", "H -1.051 -3.222 2.126", "H 0.776 -2.304 3.402", "H 1.131 -4.260 2.025", "H 2.848 1.568 -1.571", "H 2.682 -0.153 -3.252", "H 3.607 -0.677 -1.086", "H 0.082 2.940 -2.413", "H -1.017 4.175 -0.818", "H 0.973 3.178 -0.311", "H -0.427 -2.633 -3.158", "H 0.127 -1.256 -2.710", "H -2.207 1.482 -0.613", "H -3.419 1.030 0.279", "H -2.072 -0.404 -0.517", "H -1.221 -1.430 -1.450"], "intermediate 2": ["Si 1.551 -3.315 -1.443", "O 0.291 -2.439 -0.826", "Ge 0.269 -0.825 -0.069", "O 0.080 0.599 -1.121", "Si 1.214 1.591 -1.803", "O 0.286 -0.600 1.695", "Si 1.536 -0.267 2.726", "Si -0.760 3.362 1.537", "F 2.127 -0.720 -0.151", "O -2.771 -1.445 -2.301", "O -2.911 0.893 1.248", "O -1.671 -1.019 0.061", "H 2.256 -2.578 -2.519", "H 2.521 -3.699 -0.390", "H 0.949 -4.544 -2.015", "H 0.463 2.650 -2.517", "H 2.045 0.850 -2.785", "H 2.096 2.212 -0.789", "H 0.915 0.021 4.042", "H 2.328 0.906 2.294", "H 2.435 -1.440 2.865", "H -0.149 3.878 0.236", "H 0.557 3.085 2.257", "H -1.024 4.732 2.166", "H -2.248 -2.125 -2.758", "H -2.109 -1.160 -0.831", "H -2.700 -0.661 -2.869", "H -3.150 0.627 2.151", "H -2.272 1.681 1.372", "H -2.155 -0.251 0.538"], "saddle 3": ["Si 1.337 -3.203 -1.529", "O 0.078 -2.240 -1.041", "Ge 0.132 -0.653 -0.187", "O 0.296 -0.495 1.583", "Si 1.645 -0.267 2.510", "O 0.052 0.826 -1.186", "Si 1.261 1.763 -1.810", "Si -0.687 3.278 1.775", "F 2.007 -0.682 -0.346", "O -2.445 -2.067 -2.280", "O -2.877 1.262 0.849", "O -1.755 -0.714 0.030", "H 0.701 -4.412 -2.110", "H 2.164 -2.554 -2.573", "H 2.191 -3.611 -0.390", "H 1.159 -0.040 3.893", "H 2.438 0.908 2.079", "H 2.513 -1.471 2.507", "H 0.598 2.944 -2.415", "H 2.007 1.042 -2.871", "H 2.213 2.223 -0.773", "H 0.295 3.773 0.728", "H 0.305 2.775 2.810", "H -1.038 4.612 2.416", "H -1.550 -2.391 -2.046", "H -2.209 -1.071 -0.768", "H -3.031 -2.825 -2.134", "H -3.378 1.021 1.647", "H -2.108 2.003 1.193", "H -2.315 0.268 0.438"]}, "notes_on_the_results": {"doubts": ["The structures' own method gives a barrier 33 kJ/mol higher, so ωB97M-V's own saddle may lie elsewhere."]}, "run_times": ["search by a learned potential (OrbMol-v2) plus a model of solvation (30 atoms): 632 s on 32 vCPUs (AMD EPYC).", "convergence of saddles, with the descents to their ends, by B3LYP-D4 in C-PCM water, in PySCF, 6 runs (30 atoms): 1,068 to 1,588 s each on 16 vCPUs (AMD EPYC, Intel Xeon).", "relaxation of the lowest candidates by B3LYP-D4 in C-PCM water, in PySCF, 4 runs (30 atoms): 531 to 892 s each on 16 vCPUs (AMD EPYC, Intel Xeon).", "vibrations by B3LYP-D4 in C-PCM water, in PySCF, 8 runs (30 atoms): 683 to 1,075 s each on 32 vCPUs (AMD EPYC, Intel Xeon).", "def2-TZVPD single points in PySCF, in four functionals in SMD water, and in ωB97M-V also in C-PCM and a vacuum, 9 runs (30 atoms): 644 to 1,193 s each on 8 vCPUs (AMD EPYC, Intel Xeon).", "search by a learned potential (OrbMol-v2) plus a model of solvation, 3 runs (10 to 20 atoms): 148 to 198 s each on 16 vCPUs (Intel Xeon).", "relaxation of the lowest candidates by B3LYP-D4 in C-PCM water, in PySCF, 2 runs (17 to 20 atoms): 308 to 364 s each on 8 vCPUs (AMD EPYC).", "vibrations by B3LYP-D4 in C-PCM water, in PySCF, 2 runs (17 to 20 atoms): 282 to 484 s each on 16 vCPUs (Intel Xeon).", "relaxation of the lowest candidates by B3LYP-D4 in C-PCM water, in PySCF, 3 runs (2 to 10 atoms): 12 to 149 s each on 4 vCPUs (AMD EPYC, Intel Xeon).", "vibrations by B3LYP-D4 in C-PCM water, in PySCF, 3 runs (2 to 10 atoms): 7 to 75 s each on 4 vCPUs (AMD EPYC, Intel Xeon).", "search by a learned potential (OrbMol-v2) plus a model of solvation, 2 runs (2 to 5 atoms): 11 to 16 s each on 4 vCPUs (AMD EPYC).", "def2-TZVPD single points in PySCF, in four functionals in SMD water, and in ωB97M-V also in C-PCM and a vacuum, 5 runs (2 to 20 atoms): 11 to 504 s each on 4 vCPUs (AMD EPYC, Intel Xeon)."]}